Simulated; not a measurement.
{"defect": "a dangling bond on Si, backed by two N and one O", "passivant": "F", "place": "3.5 Å into the amorphous Si₂N₂O from interface 1, Si(001) under Si₂N₂O", "stack": "Si₂N₂O on Si(001)", "series": ["one dangling bond's passivants (at H178, a dangling bond on Si, backed by two N and one O) in a stack of Si₂N₂O on Si(001), by the passivant", "F on the dangling bonds in a stack of Si₂N₂O on Si(001)"], "model": "The clean cell has 244 atoms and is 11.5 × 11.5 Å in the plane. It repeats 18 Å of Si and 10 Å of amorphous Si₂N₂O, with no vacuum. In the plane the Si has r²SCAN's lattice constant (a = 5.444 Å). The film is one small, fully bonded network of about 2.9 g/cm³, which stands in for the glass. The channel's atoms with one, two and three bonds to O or N number 2, 6 and 1 at interface 1, and 2, 6 and 1 at interface 2. The cell is one of 48 networks that were annealed by switching bonds under a model of springs, with eight H atoms on chosen sorts of site. The learned potential PET-MAD relaxed the lowest, and r²SCAN chose among eight for a low energy, a clean gap, a small field in the channel and a usual density. The first choice broke bonds as it aged, and this is a later one. The cell was aged until 47 anneals and pushes with PET-MAD proposed nothing that r²SCAN put 0.01 eV lower. r²SCAN then relaxed its atoms and its period. A real interface has many local structures, and this is only one.", "method": "Plane-wave PAW DFT in our DFT code, with waves that fade out about a cutoff of 510 eV and end at 561, the one k-point (¼, ¼, ¼) and 0.01 eV of Gaussian smearing. The meta-GGA r²SCAN and the screened hybrid HSE06 each relaxed all the atoms, at a fixed lattice. The learned potential PET-MAD, which knows no charge, relaxed 12 starts of the bare defect and 40 with the passivant, and proposed their forms. Rough neutral single points, and then the relaxed states' orbitals, suggested which charges could be stable with the Fermi level between about -1.6 and 2.7 eV on HSE06's scale below. No charge past ±4 was tried, nor past ±2 in a cell that differs from the clean one only by an O atom or an added H. r²SCAN relaxed the likeliest forms, and any that were built by rule, with the charge +1, 0 or −1 when bare and 0 with the passivant. In each charge that the passivated one held, it also relaxed any new form among the lowest two that another learned potential found from those forms and 32 or more distortions. For the passivated defect that search had two rounds, whose starts and forms are counted together, repeats included. The second had more and other distortions, and handed up to twice as many forms to r²SCAN. HSE06 relaxed the lowest of them, and further starts. Each charge's lowest state was then solved again with a free spin and a search for lower electronic states. A charge counts only if it stays at the defect, and its periodic images are removed by this study's own solution of Komsa and Pasquarello's model for layered dielectrics. The single points are only of the charges that HSE06 holds. So small a cell can't show a shallow level. A layer's band edges are calculated apart, in the same functional on a k-mesh, and lined up by the potential at its inner atoms. They are the bulk material's, and lack a thin layer's confinement, though a monolayer's are those of the lone sheet. A crystal's have r²SCAN's shift from spin–orbit coupling, which nothing else has, and a glass's lie in the tails of its bands. No energy has vibrations or temperature.", "known_errors": "Against 10 measured activation energies of H₂'s reaction with dangling bonds and of the H's loss, with zero-point terms, HSE06 was 0.35 eV off on average (16% of their size). That missed our marks, but beat predicting no change between like cases. The others' mean misses were: HISS 0.36 eV (17%), r²SCAN 0.39 eV (18%). At the Si and Ge of a channel, its barriers counted from H₂ in the gas were on average 0.33 eV too low (21%), and its energies to free an H atom 0.48 eV too high (18%). Some of the measured barriers count from H₂ dissolved in the oxide, which could move that first error by 0.1 eV (6%) either way. Those are all in Si, SiGe, SiC or SiO₂, and no other material's, passivant's or step's energy was checked. r²SCAN's anharmonic X–H stretches were on average 2.6% from 12 measured ones, some of them on free surfaces. That failed our check, as it did no better between like cases than predicting no change. Against 10 measured levels of dangling bonds at Si and SiC under SiO₂, HSE06 was 0.58 eV off on average (28% of the gap). That failed our check, as it did no better between like cases than predicting no change. On Si its +1/0 levels were on average 0.31 eV too low (28%), and its 0/−1 levels 0.13 eV too high (12%). On SiC those of a C adatom over a second-layer C, which may not be the measured centre, were 2.01 eV too high (62%). Against 46 measured levels of main-group defects in bulk crystals, placed in the middle of such stacks' channels, HSE06 gave a value for 43, and was 0.13 eV off on average (7% of the gap). That missed our marks, but beat predicting no change between like cases. Against 24 measured levels of transition metals placed likewise, HSE06 was 0.18 eV off on average (13% of the gap). That passed our check. Against 9 measured levels in insulators, which are less surely assigned, HSE06 gave a value for 7, and was 0.54 eV off on average (8% of the insulator's calculated gap), mostly too low. That missed our marks, but beat predicting no change between like cases. Against 36 measured valence offsets at insulators, HSE06 was 0.73 eV off on average (36% of their size), mostly too low. That missed our marks, but beat predicting no change between like cases. HSE06's isotropic hyperfine couplings were a median of 22% from 9 measured ones. That missed our marks, but beat predicting no change between like cases. A 4×4 k-mesh moved r²SCAN's formation energies of seven defects by up to 0.03 eV (about 1%) in a stack on Si that is 12 Å wide, and a Si vacancy's by 0.18 eV (about 5%) in one of 11 Å. The search for forms had one round unless the method says two, and it can miss a lower one, above all in a glass. After one round, a harder search put some charge over 0.1 eV lower in r²SCAN in 18 of 70 random defects, by 0.55 eV on average (19% of those formation energies) and up to 1.3. After two, a third round did so in 8 of 50 others, by 0.47 eV on average (23% of those formation energies) and up to 1.0. A state with fewer than two unpaired electrons had our DFT code's light search for lower electronic states, and its standard one lowered none of 180 such states. In 139 defects, VASP's r²SCAN levels on the same structures differed by 0.02 eV on average (0.8% of the first layer's HSE06 gap). In 73 cases drawn at random, a wider search from another seed found a passivated form over 0.1 eV lower in r²SCAN for 21, by up to 3.44 eV (74% of its binding energy). In 69 cases, VASP's r²SCAN binding energy on the same structures differed by 0.03 eV on average (0.5%).", "notes": ["The stack was built round an H atom at this site, so a larger passivant may have less room than one that was there as the insulator grew.", "In each charge the search preferred forms in which the passivant stays as a cap on that atom. One with other bonds can be lower.", "The lone interstitial: In HSE06's charge −1 it brings the new bonds N126–Si211, N152–Si209, N155–Si202 and Si202–F245.", "Bare: The defect may have further levels in its own layer's wider gap, since a charge whose orbital lies in the bands of Si can't be kept on it here.", "Bare: At a level outside the gap of Si, one of the two charges would in time give its carrier to those bands. It stays at the defect here, since this thin cell's gap is wider or its own atoms hold it.", "With the passivant: No other charge was run, as no form had an orbital at the defect that could take one in that range. This cell can't show a shallow level.", "With the passivant: The defect may have further levels in its own layer's wider gap, since a charge whose orbital lies in the bands of Si can't be kept on it here."], "conventions": "Edges, levels and orbitals count from each functional's own valence edge of Si, where that layer comes nearest to the bare defect, though a lone interstitial inside that layer counts from the edge at its own place. A built-in field makes that edge vary with depth, which moves any energy that changes the charge. A binding energy is what it takes to remove the passivant, and a reaction energy is negative where passivation gives energy off. An energy at an edge or at mid-gap has the Fermi level there in Si, and each defect in its lowest held charge. Atoms keep their numbers in the clean stack, added ones follow those, and z runs across the layers. Each near atom is at its periodic image nearest the defect, so a bond may cross the cell's edge. An IAO charge is an atom's charge in our DFT code's intrinsic atomic orbitals.", "band_edges_eV": {"HSE06": {"Si": {"valence": 0.0, "conduction": 1.13}, "amorphous Si₂N₂O": {"valence": -1.62, "conduction": 3.38}}, "HISS": {"Si": {"valence": 0.0, "conduction": 1.41}, "amorphous Si₂N₂O": {"valence": -1.92, "conduction": 3.96}}, "TASK": {"Si": {"valence": 0.0, "conduction": 1.0}, "amorphous Si₂N₂O": {"valence": -1.51, "conduction": 3.79}}, "r²SCAN": {"Si": {"valence": 0.0, "conduction": 0.76}, "amorphous Si₂N₂O": {"valence": -1.26, "conduction": 2.81}}, "G₀W₀ from HSE06, in the bulk crystal, on HSE06's scale, with no like correction to the defect's levels": {"known_error": "G₀W₀'s edges aren't shown to be better than the hybrids'. It has no vertex terms or vibrations, its gap of Si is 1.41 eV, or 26% over the 1.12 measured at room temperature, and a start from r²SCAN made seven crystals' gaps 6 to 15% narrower.", "Si": {"valence": -0.55, "conduction": 0.86}}}, "binding_energy_eV": {"against a free F atom": {"with both in charge 0": {"HSE06": 6.59, "HISS": 6.75, "r²SCAN": 6.75}, "at the valence edge": {"HSE06": 6.59, "HISS": 6.75, "r²SCAN": 6.75}, "at mid-gap": {"HSE06": 6.59, "HISS": 6.75, "r²SCAN": 6.75}, "at the conduction edge": {"HSE06": 6.59, "HISS": 6.75, "r²SCAN": 6.75}}, "against interstitial F, as found at one place 3.3 Å into the amorphous Si₂N₂O": {"at the valence edge, where HSE06 gives that the charge −1": {"HSE06": 4.36, "r²SCAN": 3.78}, "at mid-gap, where HSE06 gives that the charge −1": {"HSE06": 3.8, "r²SCAN": 3.4}, "at the conduction edge, where HSE06 gives that the charge −1": {"HSE06": 3.23, "r²SCAN": 3.02}}}, "reaction_energy_at_mid-gap_eV": {"exchanging atoms with F₂ molecules": {"HSE06": -5.82, "HISS": -6.1, "r²SCAN": -5.9}, "from HF, giving off 1/2 H₂": {"HSE06": -2.91, "HISS": -3.06, "r²SCAN": -3.08}}, "effect on the gap of Si": {"bare, it is neutral across the gap; with the passivant, it is neutral across the gap": ["HSE06", "HISS", "r²SCAN"]}, "lowest_held_charges_as_the_Fermi_level_rises_through_that_gap": {"bare": {"HSE06": ["0"], "HISS": ["0"], "TASK": ["0"], "r²SCAN": ["0"]}, "passivated": {"HSE06": ["0"], "HISS": ["0"], "r²SCAN": ["0"]}}, "charge_transition_levels_eV": {"bare": {"+1/0": {"HSE06": -0.45, "HISS": -0.35, "TASK": -0.82, "r²SCAN": -0.82}, "0/−1": {"HSE06": 1.35, "HISS": 1.69, "TASK": 1.37, "r²SCAN": 1.11}}, "passivated": "No deep level was found."}, "agreement_of_the_functionals": {"spread_of_the_binding_energy_at_mid-gap": "0.16 eV, or 2% of HSE06's binding energy", "all_give_the_reaction_with_the_elements_one_sign": true, "all_give_one_effect_on_the_gap": true}, "bare_at_mid-gap_in_HSE06": [{"charge": "0", "net_spin_moment_mu_B": 1, "atoms": [{"atom": "Si177", "bonds_angstrom": {"O224": 1.637, "N145": 1.75, "N136": 1.755}, "bond_angles_degrees": [100.0, 107.4, 108.0], "iao_charge": 1.19, "iao_charge_in_the_clean_stack": 1.35}], "largest_move_of_a_host_atom_angstrom": {"within 5 Å": 0.07, "beyond": 0.03}, "hirshfeld_spins": {"Si177": 0.64}, "hyperfine_couplings_MHz": [{"atom": "Si177", "isotope": "Si-29", "isotropic": -1067.2, "principal_values": [-1197.0, -1002.7, -1001.9]}, {"atom": "O224", "isotope": "O-17", "isotropic": -56.1, "principal_values": [-70.9, -49.3, -48.1]}, {"atom": "N145", "isotope": "N-14", "isotropic": 35.4, "principal_values": [31.0, 31.5, 43.9]}, {"atom": "N136", "isotope": "N-14", "isotropic": 29.9, "principal_values": [26.9, 27.2, 35.4]}], "localised_orbitals": [{"eV": -1.05, "spin": "up", "filling": 1.0, "share_on_the_near_atoms": 0.43, "largest_shares": {"Si177": 0.25, "N145": 0.05}}, {"eV": 2.13, "spin": "down", "filling": 0.0, "share_on_the_near_atoms": 0.7, "largest_shares": {"Si177": 0.43}}], "included_correction_for_periodic_images_eV": 0.0}], "passivated_in_HSE06": [{"charge": "0", "net_spin_moment_mu_B": 0, "atoms": [{"atom": "F245", "bonds_angstrom": {"Si177": 1.563}, "iao_charge": -0.52}, {"atom": "Si177", "bonds_angstrom": {"F245": 1.563, "O224": 1.613, "N145": 1.716, "N136": 1.72}, "bond_angles_degrees": [103.0, 109.0, 110.2, 110.3, 110.3, 113.5], "iao_charge": 1.72, "iao_charge_in_the_clean_stack": 1.35}], "new_bonds_angstrom": {"Si177–F245": 1.56}, "largest_move_of_a_host_atom_angstrom": {"within 5 Å": 0.14, "beyond": 0.05}, "included_correction_for_periodic_images_eV": 0.0, "near_atoms_angstrom": {"Si177": [0.4, -0.63, -0.24], "F245": [-0.4, 0.63, 0.24], "O224": [1.99, -0.35, -0.11], "N136": [0.18, -0.83, -1.93], "N145": [-0.02, -2.07, 0.6], "O220": [-2.36, -0.75, -1.06], "H168": [-2.03, -1.27, 1.51], "Si184": [-1.42, -0.58, -2.38], "O230": [-0.1, 2.35, 2.06], "Si196": [2.8, -1.78, -0.3], "O231": [-1.81, 2.67, -1.07], "H174": [-0.15, 2.85, -1.97], "Si190": [0.79, -2.39, -2.41], "Si182": [-0.56, -3.5, -0.3], "Si197": [1.08, -3.12, 1.52], "O239": [2.06, -2.66, -1.44], "Si204": [-1.52, 2.18, 2.76], "N148": [2.7, -2.41, 1.32], "N125": [-2.67, 2.59, 1.61]}}], "higher_forms_with_the_passivant": {"charge 0": {"r²SCAN": [{"eV_higher": 3.42, "net_spin_moment_mu_B": 0, "new_bonds_angstrom": {"H119–Si196": 1.52, "Si177–F245": 1.57}, "broken_bonds_angstrom": {"Si115–H119": 2.37, "N148–Si196": 3.39}}]}}, "run_times": ["r²SCAN relaxation in our DFT code, 20 runs (243 to 245 atoms): 43 to 413 s each on 16 vCPUs (AMD EPYC, Intel Xeon).", "search of the defect's forms with the learned potential PET-MAD, 5 runs (243 to 245 atoms): 247 to 413 s each on 16 vCPUs (AMD EPYC, Intel Xeon).", "r²SCAN single point with a search for lower states in our DFT code, 6 runs (243 to 245 atoms): 87 to 236 s each on 16 vCPUs (AMD EPYC).", "r²SCAN rough single points on the proposed forms in our DFT code, 12 runs (243 to 245 atoms): 49 to 334 s each on 16 vCPUs (AMD EPYC, Intel Xeon).", "HSE06 relaxation in our DFT code (244 atoms): 251 s on 16 vCPUs (AMD EPYC).", "HSE06 single point with a search for lower states in our DFT code (244 atoms): 364 s on 32 vCPUs (AMD EPYC).", "HSE06 relaxation in our DFT code, 3 runs (243 atoms): 14 to 20 s each on one H200.", "HSE06 single point with a search for lower states in our DFT code, 3 runs (243 atoms): 28 to 40 s each on one H200.", "HISS single point with a search for lower states in our DFT code, 3 runs (243 atoms): 45 to 48 s each on one H200.", "HISS single point with a search for lower states in our DFT code (244 atoms): 365 s on 32 vCPUs (AMD EPYC).", "TASK single point with a search for lower states in our DFT code, 4 runs (243 to 244 atoms): 93 to 298 s each on 16 vCPUs (AMD EPYC).", "r²SCAN relaxation in our DFT code, 4 runs (244 atoms): 12 to 17 s each on one H100.", "relaxations with a learned potential, and not DFT, 6 runs (244 to 245 atoms): 5 to 14 s each on one shared H100.", "r²SCAN single point with a search for lower states in our DFT code (244 atoms): 19 s on one H100.", "HSE06 relaxation in our DFT code, 3 runs (244 to 245 atoms): 14 to 19 s each on one H100.", "HSE06 single point with a search for lower states in our DFT code, 3 runs (244 to 245 atoms): 30 to 35 s each on one H100.", "HISS single point with a search for lower states in our DFT code (244 atoms): 88 s on one H100."]}